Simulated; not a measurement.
{"formula": "YScF6", "space_group": "Fm-3m", "property": "lattice thermal conductivity", "of": {"temperature_K": 600}, "method": {"name": "the phonons' Boltzmann equation with three-phonon, four-phonon and isotope scattering, and wave-like tunnelling between branches, on forces from r²SCAN", "program": "The DFT code, phono3py 4.13 and FourPhonon 1.3, with our own scripts for the force constants", "known_error": "In our tests near 300 K, some in PBEsol, crystals that were too anharmonic for this method or had imaginary modes came out at 0.3 to 4 times the measured value."}, "notes": ["Y and Sc are ordered here on sites with like surroundings, over which a real sample may mix them at random. The conductivity is the ordered model's. Scattering by disorder is left out, so the disordered alloy's may be several times lower, above all where it mixes unlike masses.", "Wavevectors q are in the reciprocal axes of the conventional cell.", "The remaining notes are on the crystal's structure and ground state.", "The gap of a halide in r²SCAN is typically 25 to 35% too narrow, by our tests."], "caution": "Some of these results are doubtful; see the notes after them.", "structure": {"cell": {"a": 8.383}, "sites": [["Y", "4a", 0, 0, 0], ["Sc", "4b", 0.5, 0.5, 0.5], ["F", "24e", 0.2594, 0, 0]], "relaxed_in": "r²SCAN", "starting_structure": "a calculated one from the Alexandria database"}, "values": {"conductivity_W_per_m_K": null}, "ground_state": {"method": "r²SCAN", "program": "dft", "energy_above_hull_meV_per_atom": 53, "magnetic_order": "none"}, "notes_on_the_results": {"notes": ["The conductivity isn't settled, since at 600 K the calculated widths of its phonons are on average 40.2% of their frequencies, counting none as over 100%, and we trust this perturbation theory only up to 8%. Without four-phonon scattering, whose calculated rates are unsure once they are so high, the mean width would be 16.4%. The fitted force constants give no imaginary phonon.", "The solution itself came to 0.94 W/(m K), as a mean over directions. That and the figures below may be far off, and count as no values. In our tests, crystals that were too anharmonic mostly came out at 0.4 to 0.9 times their measured conductivities, but CuI at 4 times. The force constants were fitted to the forces in 62 randomly displaced supercells, with Born charges found by perturbation theory with r²SCAN.", "The heat capacity is 2.16 MJ/(m³ K). In displacements as large as classical thermal motion's, the cubic forces are 27% of the harmonic ones. The strongest bonds set that figure, which says little of a loosely held atom. Over all the modes, most of which carry little heat, the phonons' widths are on average 40.2% of their frequencies, and would be 16.4% without four-phonon scattering. Four-phonon collisions make 42% of the scattering of those that carry the heat.", "Half of the heat is carried by phonons below 140 cm⁻¹, and nine tenths below 329, in a spectrum that reaches 629 and whose widest gap runs from 372 to 445. Half is carried by free paths of over 0.39 nm, in modes that hold 9.8% of the heat capacity. Half is carried by phonons that are faster than 3.4 km/s, and half by those that live longer than 0.12 ps. These medians follow whichever modes still carry the heat, so more scattering can raise them.", "By frequency, in steps of 50 cm⁻¹ from zero, the shares of the heat are 5, 35, 13, 17, 6, 3 and 17%, with 4% above 350. By branch, counted from the lowest at each wavevector, the first 6 carry 4, 16, 9, 6, 4 and 5%, and the other 18 together 56%.", "These are the 8 modes with the largest shares of the heat on this mesh of 1,331 wavevectors, each with its number of equivalent wavevectors, its frequency, speed and lifetime, and their joint share: branch 2 at q = (9/11, 3/11, 1/11), ×48, 63 cm⁻¹, 4.6 km/s, 0.29 ps, 2.0%; branch 2 at q = (7/11, 3/11, 1/11), ×48, 59 cm⁻¹, 4.8 km/s, 0.22 ps, 1.7%; branch 2 at q = (5/11, 1/11, 1/11), ×24, 46 cm⁻¹, 4.1 km/s, 0.45 ps, 1.3%; branch 2 at q = (9/11, 1/11, 1/11), ×24, 55 cm⁻¹, 3.4 km/s, 0.65 ps, 1.2%; branch 3 at q = (10/11, 2/11, 0), ×24, 77 cm⁻¹, 6.0 km/s, 0.20 ps, 1.2%; branch 2 at q = (7/11, 5/11, 1/11), ×48, 69 cm⁻¹, 4.3 km/s, 0.19 ps, 1.2%; branch 2 at q = (1, 3/11, 1/11), ×24, 64 cm⁻¹, 4.5 km/s, 0.35 ps, 1.2%; branch 3 at q = (8/11, 2/11, 0), ×24, 75 cm⁻¹, 6.1 km/s, 0.17 ps, 1.1%. The modes nearest Γ also stand for the longer waves that the mesh misses, so their shares, and those of the lowest frequencies, depend on the mesh. The four-phonon rates are sampled at random, so the lifetime and share of a mode that is scattered mostly that way can be far off.", "It would be 75% higher without four-phonon scattering, the same with one isotope of each element, and 1% lower by relaxation times, which treat every collision as resisting the flow. Tunnelling between modes gives 62% of it, or 0.58 W/(m K), which is left out of the shares of the heat above. In grains of 100 nm, whose walls scatter every phonon, it is 0.93 W/(m K), or 99% as much. That includes 0.58 W/(m K) of tunnelling, which was calculated again with the walls' scattering added to the modes' widths. Of the heat in those grains, tunnelling aside, half is carried below 140 cm⁻¹ and nine tenths below 329, and the lowest three branches carry 29%. Tunnelling isn't calculated again for the mean values without four-phonon scattering and with one isotope of each element, but is held at 0.58 W/(m K).", "By the fitted force constants, the lowest optical mode at Γ is 10 cm⁻¹, with 100% of its kinetic energy on F; and the lowest mode of the waves that double the cell, at X, is 14 cm⁻¹, moving the atoms mostly across the wavevector, with 100% of its kinetic energy on F. Under 40 cm⁻¹ the fit can be off by tens of cm⁻¹, and can hide a weak instability. A mode can be low because its atoms are heavy, so these shares needn't show which atom is held most loosely.", "At 600 K its phonons are strongly damped. Heat then also shifts their frequencies, which is left out, and can change the value by a third or more.", "In its harmonic spectrum, by frozen waves, a mode at Γ or on the zone's boundary is too soft, beside the calculation's noise, to be sure of its frequency or that it's real."]}, "run_times": {"this_property": ["Drawing of randomly displaced supercells: 1 s on 4 vCPUs (AMD EPYC).", "r²SCAN single point, 64 runs: from 5 s (24 atoms, 4 k-points) to 25 s (40 atoms, 2×2×2 k-mesh) on 4 vCPUs (AMD EPYC), summing to 13 min.", "r²SCAN single point, 2 runs (40 atoms, 12 k-points): 9 s each on 16 vCPUs (AMD EPYC).", "r²SCAN DFPT permittivity and Born charges with their ground state (8 atoms, 4×4×4 k-mesh, further k-points of its own for the field's response): 10 s on 4 vCPUs (AMD EPYC).", "phono3py and FourPhonon, phonon Boltzmann transport with three-phonon scattering and randomly sampled four-phonon processes, after a fit of force constants to given forces (8 atoms, 1,331 three-phonon q-points): 59 s on 16 vCPUs (AMD EPYC).", "Together these used 75 vCPU-minutes."]}}